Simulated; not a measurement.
{"formula": "FeGa", "space_group": "R-3m", "property": "surface energy and work function", "of": {"face": "(1 0 -1 1)", "terminations": ["Fe2Ga, with 2 Fe at 0.12 Å beneath it as cut", "Fe, with 2 Ga at 0.39 Å beneath it as cut"]}, "method": {"name": "r²SCAN on a slab", "program": "dft", "known_error": "In our r²SCAN tests on four faces of Fe and Ni, work functions were 0.25 to 1.0 eV too low, and Fe's mean surface energy matched measurement; other magnets' are untested."}, "notes": ["The slab was started in the crystal's magnetic order, and no other was tried at the face.", "The surface stress is rough: in our test on one face of a metal, it went from 0.8 to 1.9 N/m with the mesh and the thickness.", "The moments are sizes, for each element's outermost atoms, however deep those lie. Each is within a sphere whose radius is about 0.4 of its atom's shortest bond, so a change in that bond at the face changes the value by that alone.", "The slab's two sides differ, so its energy and stress are their means, and any pair of numbers is in the order of the terminations.", "The slab is bare and stoichiometric. A learned potential (PET-OMat) chose its cut and starting positions, from which r²SCAN relaxed it, with its middle held. A reconstruction may have been missed, and no other thickness was tried.", "The remaining notes are on the crystal's structure and ground state.", "r²SCAN puts the magnetic metals Cr, Fe and Co too low in energy beside many of their compounds, so one that has been made can seem unstable, most of all where that element is among its competing phases.", "r²SCAN can give a metal moments that are too large, or that the real one lacks, and can choose the wrong order."], "structure": {"cell": {"a": 12.464, "c": 7.7}, "sites": [["Fe", "3a", 0, 0, 0], ["Fe", "18h", 0.0731, 0.9269, 0.251], ["Fe", "18h", 0.1153, 0.8847, 0.5819], ["Ga", "3b", 0, 0, 0.5], ["Ga", "18f", 0.3873, 0, 0], ["Ga", "18h", 0.1163, 0.8837, 0.9256]], "relaxed_in": "r²SCAN", "starting_structure": "a measured one from the Crystallography Open Database", "slab": {"atoms": 52, "thickness_A": 12.5, "surface_cell": {"a": 7.64, "b": 7.64, "gamma": 109.3}}}, "values": {"mean_surface_energy_J_per_m2": 1.47, "work_function_eV": [4.37, 4.43], "mean_tensile_surface_stress_averaged_over_directions_N_per_m": 1.5, "outer_atoms_move_out_from_slab_middle_A": [{"Fe": -0.28, "Ga": 0.09}, {"Fe": -0.56}], "moment_within_spheres_of_topmost_atoms_μB": [{"Fe": 2.83}, {"Fe": 2.67}], "their_moment_within_spheres_in_the_crystal_μB": [{"Fe": 2.44}, {"Fe": 2.68}]}, "ground_state": {"method": "r²SCAN", "program": "dft", "energy_above_hull_meV_per_atom": 12, "magnetic_order": "ferromagnetic"}, "notes_on_the_results": {"notes": ["Relaxing forms new Fe–Fe bonds of 2.55 Å in place of severed ones.", "The cut breaks 27.2 Fe–Ga (2.48 to 2.67 Å), 14.5 Ga–Ga (2.76 to 3.17 Å) and 12.7 Fe–Fe (2.49 to 2.73 Å) bonds per nm², for the two new faces together.", "Another cut of this face gives 1.49 J/m², as the mean of its two sides."]}, "run_times": {"this_property": ["The learned potential PET-OMat, first guess at the structure, which DFT may not use (26 atoms): 12 s on 4 vCPUs (Intel Xeon).", "The learned potential PET-OMat, screening and relaxations of candidate slabs, 3 runs (at most 96 atoms): from 56 s (1 face) to 1.9 min (6 faces) on 16 vCPUs, summing to 4.0 min.", "r²SCAN relaxation in a fixed cell, 5 runs (25 k-points, spin-polarised, cell with vacuum): from 2.5 min (52 atoms, 7 steps) to 15 min (78 atoms, 9 steps) on 16 vCPUs (AMD EPYC), summing to 30 min.", "r²SCAN single point, 8 runs (spin-polarised): from 2.4 min (26 atoms, 704 k-points) to 8.8 min (78 atoms, 49 k-points, cell with vacuum) on 16 vCPUs (AMD EPYC), summing to 38 min.", "Together these used 19 vCPU-hours.", "These runs were for 5 cuts of its faces together."]}}